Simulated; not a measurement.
{"formula": "Ca2InRh3O8", "space_group": "R3m", "property": "orbital make-up of the electronic states", "method": {"name": "r²SCAN, with Löwdin's projections of the states", "program": "our DFT code", "known_error": "In our tests on 61 crystals, our DFT code and VASP agreed within 0.05 eV on a centre and 1 point on a share nine times in ten, but another choice of orbitals often changes a share by 10 to 60% of itself, and typically moves a centre by 0.1 eV, or by 0.3 for an early metal's d and 0.7 for a metal's p."}, "notes": ["Our DFT code projects the states on free atoms' orbitals, made orthogonal by Löwdin's method, and our own script averages over energy, so counts and shares are approximate.", "A shell's centre is the mean energy of the middle 80% of its filled states, over all its element's atoms, and its marks are the means around their 10% and 90% points. Its count includes its share of the bonds, so a formally empty shell has one too.", "What a shell has below the lowest energy that is counted, as in the 2s bands of N, O and F, is left out, so its count can be short.", "Energies are from the valence-band top, and states are counted down to −12 eV, or −17 for In 5s. A shell may have gaps between its marks, so its centre is a mean and needn't be a level. Weight in a distant band can pull a mark far out, and the centre too.", "The shares of the highest filled and the lowest empty state are means over any states that are degenerate with them. Those within 0.3 eV can differ, since a flatter band nearby can outweigh that state.", "The rest of the states lies in shells that aren't named, such as most elements' outer s, or in no orbital, as between the atoms. Most metals' empty p shells aren't projected on, so their neighbours' counts and shares take in part of that weight.", "The empty d shell of Ca is projected on for the shares, and not for the counts.", "The d shell of Ca is wide enough to take in part of the neighbours' states, so its weight in the filled states can be too high.", "These states are calculated without spin–orbit coupling, which would split In 5p.", "The remaining notes are on the crystal's structure and ground state.", "The gap of an oxide of Zn, Cd, In or tetravalent Sn in r²SCAN is often half the real one."], "structure": {"cell": {"a": 6.359, "c": 15.287}, "sites": [["Ca", "3a", 0, 0, 0], ["Ca", "3a", 0, 0, 0.3796], ["In", "3a", 0, 0, 0.6161], ["Rh", "9b", 0.1694, 0.8306, 0.833], ["O", "3a", 0, 0, 0.2308], ["O", "3a", 0, 0, 0.7627], ["O", "9b", 0.1519, 0.8481, 0.1], ["O", "9b", 0.1764, 0.8236, 0.571]], "relaxed_in": "r²SCAN", "starting_structure": "a calculated one from the Alexandria database"}, "values": {"filled_shells": {"In 5s": {"electrons_per_atom": 0.7, "centre_eV": -6.13, "lower_mark_eV": -7.5, "upper_mark_eV": -1.2}, "In 5p": {"electrons_per_atom": 0.7, "centre_eV": -5.02, "lower_mark_eV": -6.5, "upper_mark_eV": -1.9}, "Rh 4d": {"electrons_per_atom": 7.3, "centre_eV": -2.53, "lower_mark_eV": -6.1, "upper_mark_eV": -0.6}, "O 2p": {"electrons_per_atom": 5.0, "centre_eV": -4.31, "lower_mark_eV": -6.2, "upper_mark_eV": -1.7}}, "shares_within_0.3_eV_of_the_valence_band_top_percent": {"Rh 4d": 59, "O 2p": 34, "Ca 3d": 2, "In 5s": 1, "In 5p": 1, "the rest": 3}, "shares_within_0.3_eV_of_the_conduction_band_bottom_percent": {"Rh 4d": 43, "O 2p": 19, "In 5s": 14, "Ca 3d": 6, "In 5p": 4, "the rest": 14}, "shares_of_the_highest_filled_state_percent": {"Rh 4d": 58, "O 2p": 38, "Ca 3d": 2, "the rest": 2}, "shares_of_the_lowest_empty_state_percent": {"Rh 4d": 41, "O 2p": 16, "In 5s": 16, "Ca 3d": 7, "In 5p": 4, "the rest": 16}}, "ground_state": {"method": "r²SCAN", "program": "our DFT code", "energy_above_hull_meV_per_atom": 114, "magnetic_order": "none"}, "run_times": {"this_property": ["Our DFT code, r²SCAN single point with density of states, 2 runs (14 atoms, 6×6×6 k-mesh, 11×11×11 k-mesh for the density of states): 27 to 29 s each on 16 vCPUs (AMD EPYC).", "Of these, the runs added for the analysis of the shells (methods run: r²SCAN) used 7.7 vCPU-minutes.", "Of these, the runs added for the analysis of the band edges (methods run: r²SCAN) used 7.2 vCPU-minutes.", "A calculation may also rest on runs that weren't added for it."]}}